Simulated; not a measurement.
{"formula": "LiCoP3O9", "space_group": "P2_12_12_1", "property": "relaxed structure and formation energy", "method": {"name": "r²SCAN+U (U = 2.3 eV on Co)", "program": "dft", "known_error": "On oxides and halides with a U in our tests, it missed measured formation enthalpies by 0.03 eV per atom and volumes by 1% on average. Its competing phases and elements may have used any of our builds. Put on one zero, their energies agreed within 0.13 meV per atom in nine of ten, but about one magnetic run in fifty ended in another state."}, "notes": ["A learned potential took the relaxation's first steps, and DFT finished it. No distortion of lower symmetry was looked for, except any that an order of spins or orbitals brings, so the crystal may be unstable against one.", "The hull is built from a list of measured and predicted phases of these elements, in the same method. Most of those were relaxed by a learned potential and then loosely by DFT, which in a few left the potential's cell as it was.", "The energies of the metals with a U, and of O₂, F₂ and Cl₂, each have a shift that is fitted to measured formation enthalpies.", "A label such as P1 counts that element's sites, in the structure's order.", "The formation energy is relative to bcc Li, Co's fitted energy, black P (measured enthalpies usually start from red P or else from white P, which lies higher) and O₂'s fitted energy.", "Our list of phases has no other structure of this formula, so none was compared.", "In our tests on oxides, the gap in r²SCAN with a U missed measured ones by 0.5 eV on average, and was about as often too wide as too narrow.", "r²SCAN+U can choose the wrong magnetic order, or give one to a crystal that really has none."], "caution": "Some of these results are doubtful; see the notes after them.", "values": {"formation_energy_eV_per_atom": -2.354, "energy_above_hull_meV_per_atom": 0, "band_gap_eV": 3.76, "gap_is_direct": true, "least_direct_gap_eV": 3.76, "density_g_per_cm3": 3.26, "volume_Å3_per_atom": 11.03, "magnetic_order": "ferromagnetic", "kind_of_order_is_decided_in_this_method": false, "net_moment_μB_per_formula_unit": 3.0, "dimensions_of_bonding": 3, "is_polar": false, "nearest_neighbours_Å": {"P–O": 1.48, "Li–O": 2.02, "Co–O": 2.07}, "neighbours": {"Li": "6 O at 2.02 to 2.33 Å [LiO₆ octahedron, uneven bonds, angles 83 to 101°]", "Co": "6 O at 2.07 to 2.13 Å [CoO₆ octahedron, angles 87 to 98°]", "P1, P2 and P3": "4 O at 1.48 to 1.61 Å", "O1, O6 and O9": "2 P at 1.59 to 1.61 Å (126 to 135° apart)", "O2, O3, O4, O5 and O8": "1 P at 1.49 to 1.50 Å, 1 Li at 2.02 to 2.20 Å and 1 Co at 2.07 to 2.12 Å", "O7": "1 P at 1.48 Å, 1 Co at 2.13 Å and 1 Li at 2.33 Å"}, "shortest_distances_of_other_pairs_Å": {"Li–Co": 3.0}, "lowest_mixture_of_other_formulas": [{"formula": "CoP2O6", "space_group": "C2/c", "share_of_atoms": 0.643, "formation_energy_eV_per_atom": -2.231, "structure_is_from": "the Materials Project"}, {"formula": "LiPO3", "space_group": "P2/c", "share_of_atoms": 0.357, "formation_energy_eV_per_atom": -2.547}], "energy_above_that_mixture_meV_per_atom": -11}, "structure": {"cell": {"a": 8.365, "b": 8.539, "c": 8.646}, "sites": [["Li", "4a", 0.1516, 0.135, 0.3828], ["Co", "4a", 0.1288, 0.857, 0.1567], ["P", "4a", 0.0288, 0.3199, 0.6829], ["P", "4a", 0.1859, 0.4786, 0.1885], ["P", "4a", 0.2019, 0.8088, 0.5586], ["O", "4a", 0.0399, 0.7724, 0.6521], ["O", "4a", 0.0889, 0.6136, 0.1331], ["O", "4a", 0.1055, 0.8737, 0.9173], ["O", "4a", 0.1205, 0.3824, 0.3188], ["O", "4a", 0.1313, 0.191, 0.6214], ["O", "4a", 0.1392, 0.4638, 0.7349], ["O", "4a", 0.1586, 0.8633, 0.4012], ["O", "4a", 0.1895, 0.0932, 0.1558], ["O", "4a", 0.2254, 0.3646, 0.0459]], "relaxed_in": "r²SCAN+U (U = 2.3 eV on Co)", "before_relaxation": {"source": "a calculated one from the Materials Project", "space_group": "P2_12_12_1", "cell": {"a": 8.463, "b": 8.642, "c": 8.763}, "sites": [["Li", "4a", 0.1523, 0.135, 0.3846], ["Co", "4a", 0.1287, 0.8551, 0.1596], ["P", "4a", 0.0297, 0.3208, 0.6826], ["P", "4a", 0.1861, 0.479, 0.1889], ["P", "4a", 0.2022, 0.8096, 0.5604], ["O", "4a", 0.0403, 0.7744, 0.6535], ["O", "4a", 0.0905, 0.6136, 0.1317], ["O", "4a", 0.1028, 0.8725, 0.9194], ["O", "4a", 0.1184, 0.3843, 0.3183], ["O", "4a", 0.1335, 0.1926, 0.6236], ["O", "4a", 0.1394, 0.4646, 0.7358], ["O", "4a", 0.1591, 0.8624, 0.4033], ["O", "4a", 0.1896, 0.0916, 0.1558], ["O", "4a", 0.226, 0.3637, 0.0483]]}}, "notes_on_the_results": {"notes": ["The lowest orders that were compared lie within 1 meV per magnetic atom of each other, so in this method the crystal would order only below about 10 K, if at all, unless other pairs of spins couple more strongly.", "Through its 6 O, Li shares edges with 3 Co, and corners with 6 P. Through its 6 O, Co shares edges with 3 Li, and corners with 6 P. Through its 4 O, each P shares corners with 2 Li, 2 Co and 2 P (P–O–P 126 to 135°).", "The relaxed crystal is itself among the listed phases, one from the Materials Project, and the Materials Project or the COD lists a sample in its space group.", "The magnetic order is undecided, since the lowest states are too close to rank with confidence.", "The gap depends on the order: in r²SCAN+U and on the same k-points, another state, with opposed spins and no net moment, has a gap that is 0.12 eV wider.", "Occupations of the d shells' natural orbitals, out of 1 for each spin, with U = 2.3 eV on Co: Co, majority 1.00 × 3, 0.99 × 2 and minority 1.00 × 2, 0.10, 0.09, 0.03.", "The electrons with a U may settle in several states, and this is the lowest that a search found in this cell.", "The band gap is direct, at Γ. Both edges of the gap belong to the minority spin."]}, "run_times": {"relaxation_and_ground_state": ["The learned potential PET-OMat, first guess at the structure, which DFT may not use (56 atoms): 10 s on 4 vCPUs (AMD EPYC).", "r²SCAN+U single point, 19 runs: from 10 s (56 atoms, 3×3×3 k-mesh, light settings) to 65 s (56 atoms, 72 k-points, spin-polarised) on 16 vCPUs, summing to 10 min.", "r²SCAN+U search for the lowest filling of the orbitals, 2 runs (56 atoms, 4 k-points, spin-polarised, light settings): 76 s to 9.8 min each on 4 vCPUs (AMD EPYC).", "r²SCAN+U relaxation (56 atoms, 3×3×3 k-mesh, spin-polarised, 6 steps): 59 s on 16 vCPUs (AMD EPYC).", "r²SCAN+U single point with band energies, 2 runs (56 atoms, 72 k-points, spin-polarised): 50 s (bands at 4 k-points) and 90 s (bands at 43 k-points) on 16 vCPUs (AMD EPYC).", "Together these used 4.4 vCPU-hours."]}}